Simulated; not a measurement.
{"formula": "HfTaNi6", "space_group": "P-6m2", "property": "Bader charges", "method": {"name": "r²SCAN, with Bader's analysis of the density", "program": "our DFT code", "known_error": "In our tests on over 100 crystals, our DFT code's and VASP's mean charges of an element differed by 0.01 e in the median, and by about 0.3 e at most, in perchlorates, where our DFT code's match a calculation with all the electrons."}, "notes": ["A Bader charge is not an oxidation state: in a salt it's usually smaller, and in an alloy it also counts how the atoms share the space.", "Our own script averages the atoms' charges, and gives any maximum of the density on a bond between two like atoms of a non-metal or metalloid to those atoms.", "Electrons between the atoms, as in an electride, count as an atom's unless the density has a maximum there.", "The values leave out spin–orbit coupling."], "values": {"mean_charges_e": {"Hf": 1.65, "Ta": 1.36, "Ni": -0.5}, "mean_basin_volumes_Å3": {"Hf": 11.8, "Ta": 12.8, "Ni": 12.2}}, "structure": {"cell": {"a": 5.156, "c": 4.26}, "sites": [["Hf", "1a", 0, 0, 0], ["Ta", "1d", "1/3", "2/3", 0.5], ["Ni", "3j", 0.5047, 0.4953, 0], ["Ni", "3k", 0.8246, 0.1754, 0.5]], "relaxed_in": "r²SCAN", "starting_structure": "a calculated one, made by putting other elements into a structure from the Materials Project or the Crystallography Open Database and relaxing it with the learned potential PET-OMat"}, "ground_state": {"method": "r²SCAN", "program": "our DFT code", "energy_above_hull_meV_per_atom": 14, "magnetic_order": "none"}, "run_times": {"this_property": ["Our DFT code, r²SCAN single point with Bader charges (8 atoms, 1,200 k-points): 36 s on 4 vCPUs (AMD EPYC)."]}}